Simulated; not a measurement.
{"formula": "Rb2NpO4", "space_group": "I4/mmm", "property": "relaxed structure and formation energy", "method": {"name": "r²SCAN+U (U = 1 eV on Np)", "program": "dft", "known_error": "On 18 oxides and halides of Np and Pu in our tests, each left out of the fit of its elements' energies, it missed measured formation enthalpies by 0.04 eV per atom on average, but, partly against estimated enthalpies, it put some halides 0.05 to 0.27 too low."}, "notes": ["A learned potential took the relaxation's first steps, and DFT finished it. No distortion of lower symmetry was looked for, except any that an order of spins or orbitals brings, so the crystal may be unstable against one.", "The values with spin–orbit coupling rest on a further run, with no atom moved and the spins started along c. All the others leave it out.", "The hull is built from a list of measured and predicted phases of these elements, in the same method. Most of those were relaxed by a learned potential and then loosely by DFT, which in a few left the potential's cell as it was.", "The energies of the metals with a U, and of O₂, F₂ and Cl₂, each have a shift that is fitted to measured formation enthalpies.", "A label such as O1 counts that element's sites, in the structure's order.", "The formation energy is relative to bcc Rb, Np's fitted energy and O₂'s fitted energy.", "Our list of phases has no other structure of this formula, so none was compared.", "The relaxed crystal is itself among the listed phases, one from the Materials Project.", "The moments on neptunium are the spins alone, without the orbital moment, which opposes the spin and is usually as large or larger. The real moments on neptunium, and their order, may be quite different, or they may vanish.", "Neptunium has no stable isotope, so this crystal is radioactive.", "Its gap is called direct or indirect in the zone of the magnetic cell, which is twice as large as the crystal's primitive cell and folds its bands.", "The formation energy isn't corrected for spin–orbit coupling.", "In our tests on NpO₂ and PuO₂, the gap in r²SCAN+U was 0.9 to 1.4 eV too narrow (against the measured gaps in McCleskey et al., J. Appl. Phys. 113, 013515, 2013).", "With spin–orbit coupling a gap in r²SCAN+U is usually too narrow, so it needn't be nearer the real one than the gap without.", "r²SCAN+U can choose the wrong magnetic order, or give one to a crystal that really has none."], "caution": "Some of these results are doubtful; see the notes after them.", "structure": {"cell": {"a": 4.339, "c": 13.855}, "sites": [["Rb", "4e", 0, 0, 0.3479], ["Np", "2a", 0, 0, 0], ["O", "4c", 0, 0.5, 0], ["O", "4e", 0, 0, 0.1374]], "relaxed_in": "r²SCAN+U (U = 1 eV on Np)", "before_relaxation": {"source": "a calculated one from the Materials Project", "space_group": "I4/mmm", "cell": {"a": 4.321, "c": 13.873}, "sites": [["Rb", "4e", 0, 0, 0.3465], ["Np", "2a", 0, 0, 0], ["O", "4c", 0, 0.5, 0], ["O", "4e", 0, 0, 0.1379]]}}, "values": {"formation_energy_eV_per_atom": -2.655, "energy_above_hull_meV_per_atom": 0, "band_gap_eV": 2.2, "gap_is_direct": true, "least_direct_gap_eV": 2.2, "density_g_per_cm3": 6.01, "volume_Å3_per_atom": 18.64, "magnetic_order": "antiferromagnetic", "kind_of_order_is_decided_in_this_method": true, "net_moment_μB_per_formula_unit": 0.0, "band_gap_with_spin_orbit_eV": 1.46, "dimensions_of_bonding": 3, "is_polar": false, "nearest_neighbours_Å": {"Np–O": 1.9, "Rb–O": 2.92}, "neighbours": {"Rb": "9 O (1 at 2.92, 4 at 3.02 and 4 at 3.08 Å)", "Np": "6 O (2 at 1.90 and 4 at 2.17 Å, the nearest two 180° apart) [NpO₆ octahedron, uneven bonds]", "O1": "2 Np at 2.17 Å (180° apart) and 4 Rb at 3.02 Å", "O2": "1 Np at 1.90 Å and 5 Rb (1 at 2.92 and 4 at 3.08 Å)"}, "shortest_distances_of_other_pairs_Å": {"Rb–Np": 3.72}, "lowest_mixture_of_other_formulas": [{"formula": "Rb5NpO6", "space_group": "C2/m", "share_of_atoms": 0.429, "formation_energy_eV_per_atom": -2.136, "structure_is_by_analogy": true}, {"formula": "Rb2Np2O7", "space_group": "Imma", "share_of_atoms": 0.393, "formation_energy_eV_per_atom": -2.801, "structure_is_by_analogy": true}, {"formula": "RbNpO3", "space_group": "Pm-3m", "share_of_atoms": 0.179, "formation_energy_eV_per_atom": -2.899, "structure_is_from": "the Materials Project"}], "energy_above_that_mixture_meV_per_atom": -122}, "notes_on_the_results": {"notes": ["Through its 6 O, Np shares corners with 4 Np (Np–O–Np 180°). That count leaves out Rb.", "Occupations of the f shells' natural orbitals, out of 1 for each spin, with U = 1 eV on Np: Np, majority 1.00, 0.52, 0.28 × 2, 0.15 × 2, 0.10 and minority 0.43, 0.21 × 2, 0.13 × 2, 0.10, 0.00. These 5f orbitals are found without spin–orbit coupling, which would mix them, so the real states are combinations of them.", "The electrons with a U may settle in several states, and this is the lowest that a search found in this cell."]}, "run_times": {"relaxation_and_ground_state": ["r²SCAN+U single point, 14 runs: from 3 s (7 atoms, 75 k-points, light settings) to 86 s (14 atoms, 144 k-points, spin-polarised) on 4 vCPUs, summing to 4.3 min.", "r²SCAN+U search for the lowest filling of the orbitals, 2 runs (spin-polarised, light settings): 29 s (14 atoms, 3×3×3 k-mesh) and 37 s (7 atoms, 25 k-points) on 4 vCPUs (Intel Xeon).", "r²SCAN+U relaxation (7 atoms, 64 k-points, spin-polarised, 6 steps): 37 s on 4 vCPUs (Intel Xeon 6975P-C).", "r²SCAN+U single point with band energies, 3 runs (14 atoms, spin-polarised): from 33 s (36 k-points, bands at 9 k-points) to 73 s (144 k-points, bands at 8 k-points) on 4 vCPUs, summing to 2.8 min.", "r²SCAN+U+SOC single point with band energies, 2 runs (14 atoms, 36 k-points): 1.8 min (bands at 9 k-points) and 4.2 min (with a search for the band edges over many further k-points) on 16 vCPUs (Intel Xeon).", "Together these used 2.2 vCPU-hours."]}}